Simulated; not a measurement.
{"material": "amorphous SiO₂/largely crystalline HfO₂ with an oxide layer of 75% Gd and 25% Th", "family": "dipole layers between amorphous silica and largely crystalline hafnia", "design": {"dopant": "Gd", "codopant": "Th", "share": 25}, "added_cations_1e14_per_cm2": {"Gd": 5.44, "Th": 1.81}, "method": "Learned potentials made this structure. NEP89 quenched the two films, and PET-MAD relaxed them, and then, with every mass set to 25 u, melted the middle of the stack at 5000 K, held it at 3200 K for 4.5 ps, cooled it to 1400 K in 9 ps and then to 100 K, and relaxed it. r²SCAN in VASP at 420 eV (PAW, Γ point, dipole correction) then relaxed it for up to 12 steps, towards 0.12 eV/Å. Atoms tagged 0 stayed where the potentials put them, and those tagged 2 moved as one body. A threshold shift is the vacuum step of a blank, which is the same stack with a layer of HfO₂, less this stack's. The learned potential is poor for open 4f shells, so it melted Y in place of Gd, and only the DFT relaxation tells the two apart. There Gd is trivalent, with its 4f electrons held in the core, so their levels are left out of the gap. Our DFT code has no PAW file of Eu, Gd or Yb with 4f in the core, so VASP calculated these cells. The undoped ones are our DFT code's.", "check_against_measurements": "This method missed its check: for six elements, differences between mean shifts were 0.32 V off, where 0.25 was allowed and predicting no change gives 0.44. That supports a large change's direction, and not its size. The other quantities are unchecked. Measured with Gd alone, in other stacks: about −0.35 V from a cap of unknown dose, though +0.11 V without the gate's silicon overlayer (Caraveo-Frescas et al., Applied Physics Letters, 2012). No measured shift was compared for Th.", "limits": "There is no silicon channel, gate metal or fixed charge, and the layer was put at the interface by hand. The potentials have no explicit long-range electrostatics. PET-MAD's energies favour large dipoles more than r²SCAN's do, so it probably exaggerates differences between layers. The slab's free faces can set its gap. The melt's height is fixed by an assumed volume for each oxide, which the added thickness mostly repeats.", "note": "This is one small glass. Its step scatters from glass to glass by 0.6 to 1.2 V, depending on the layer, so only the mean of many is a prediction. A state's shares are of its weight inside VASP's PAW spheres, and another division would give other shares.", "zero_of_the_shifts": "The blank only adds HfO₂ to HfO₂, which should shift nothing, yet its vacuum step lies 0.26 ± 0.05 V from that of the stack with no layer, for an unknown cause. So the zero of these shifts is unsure by about that much, and those from the blank were mostly more negative than the measured ones.", "threshold_shift_of_all_cells_V": {"mean": -0.355, "standard_error": 0.073, "cells": 128, "mean_from_the_stack_with_no_layer": -0.09}, "r2SCAN": {"vacuum_step_hafnia_less_silica_eV": -0.778, "slab_gap_eV": 4.251, "highest_filled_state_shares": {"O": 0.93, "Si": 0.0, "Hf": 0.02, "Th": 0.04, "Gd": 0.01}, "lowest_empty_state_shares": {"O": 0.15, "Si": 0.0, "Hf": 0.79, "Th": 0.01, "Gd": 0.05}, "threshold_shift_V": -0.911, "largest_force_left_eV_per_angstrom": 0.069, "dopants": {"Gd": {"effective_coordination_number": 5.28, "oxygen_bond_angstrom": 2.29, "share_of_its_oxygens_on_Si": 0.52, "share_of_its_oxygens_on_Hf": 0.56}, "Th": {"effective_coordination_number": 6.79, "oxygen_bond_angstrom": 2.404, "share_of_its_oxygens_on_Si": 0.23, "share_of_its_oxygens_on_Hf": 0.85}}, "Si_O_Si_bridges": 40, "oxygens_on_one_Si": 16, "O_O_bonds": 0}, "structure_from_the_learned_potentials": {"cell_angstrom": [10.5, 10.5, 29.0], "elements": "O O O O O O O O O Si O O Si Si O Si Si Si O O O O O O O Si O O O O O Si O O O O O O O O O O Si Si Si O Si O O O Si O O O Si Si O O Si Si Si O Si O Si Si O O Si O Si Si O Hf O O O O O O O Hf Hf O O O Hf Hf O Hf O O O Hf Hf O Hf O O O Hf O O O O O O Hf O O O O Hf O O Hf O Hf Hf O O O O Hf O Hf O O O O O Hf O Hf Hf O Hf Hf O Hf O Hf O O Th O O O Gd O O O O Th O Gd Gd O Gd O O O Gd Gd O", "tags": "100100010010101110101101110110001101111000110010000000101110111110110000222121121221112121122211111112121211212221111122122112111222221221222122111111111111111111111", "positions_angstrom": [[2.927, 6.692, 14.845], [7.977, 2.748, 6.692], [0.426, 9.484, 7.274], [1.179, 9.005, 11.533], [2.584, 2.646, 5.564], [4.185, 0.449, 6.026], [9.515, 9.741, 5.088], [1.592, 5.826, 9.687], [2.039, 4.202, 7.591], [7.746, 1.691, 7.887], [10.137, 2.825, 11.397], [6.371, 1.012, 7.431], [2.818, 1.336, 9.256], [0.568, 9.525, 5.648], [1.71, 1.825, 12.794], [5.463, 5.604, 9.396], [1.327, 5.72, 11.282], [9.56, 9.828, 8.062], [9.231, 8.102, 11.698], [1.297, 8.131, 5.15], [8.573, 6.232, 9.866], [9.389, 2.807, 16.699], [8.597, 4.931, 5.45], [7.196, 1.468, 14.141], [7.257, 1.77, 9.53], [7.035, 8.406, 16.517], [0.085, 3.268, 6.062], [6.971, 7.863, 18.104], [5.9, 7.183, 9.394], [8.351, 9.051, 7.306], [9.152, 0.88, 7.892], [5.559, 10.349, 6.683], [5.98, 1.263, 11.698], [1.897, 4.262, 11.779], [2.138, 6.81, 7.326], [2.48, 10.474, 10.005], [9.81, 9.475, 9.6], [5.95, 9.832, 10.153], [1.583, 6.965, 18.015], [9.245, 4.48, 8.034], [2.243, 1.184, 7.717], [7.773, 6.522, 7.401], [8.926, 6.572, 11.394], [2.767, 9.278, 11.025], [9.147, 3.828, 6.526], [1.614, 5.299, 5.268], [1.214, 2.733, 11.528], [8.038, 7.598, 5.065], [1.598, 0.23, 5.315], [6.657, 4.666, 8.661], [1.607, 3.85, 6.072], [4.051, 5.562, 8.584], [10.165, 6.702, 6.43], [6.602, 9.758, 5.544], [5.842, 0.984, 10.125], [1.216, 6.734, 5.991], [1.995, 2.434, 10.096], [3.566, 9.479, 12.419], [5.162, 8.634, 9.369], [2.69, 1.112, 6.147], [6.502, 5.048, 12.308], [2.228, 6.738, 12.158], [10.072, 9.393, 11.204], [3.705, 8.316, 10.057], [9.033, 4.374, 16.515], [8.066, 5.465, 8.582], [4.465, 1.528, 9.395], [9.519, 0.114, 12.03], [8.619, 6.443, 6.029], [5.19, 9.317, 7.915], [2.451, 5.576, 8.339], [8.099, 9.102, 5.695], [5.596, 3.951, 22.118], [4.127, 7.452, 23.505], [2.831, 2.205, 23.88], [6.772, 5.856, 20.166], [5.273, 9.202, 23.931], [1.614, 5.727, 20.304], [1.571, 2.066, 20.189], [8.126, 3.953, 21.928], [1.419, 8.816, 15.952], [6.713, 5.702, 22.409], [1.462, 2.205, 22.405], [4.164, 7.753, 18.131], [9.331, 5.657, 20.245], [7.179, 3.651, 12.662], [1.464, 9.204, 22.403], [6.111, 3.425, 14.832], [0.024, 2.202, 23.932], [2.543, 1.99, 14.607], [7.339, 0.669, 18.196], [2.832, 9.206, 23.878], [2.83, 5.708, 23.879], [4.126, 0.452, 23.508], [0.378, 1.862, 17.865], [6.002, 2.114, 16.431], [5.735, 1.908, 18.425], [6.412, 3.83, 18.483], [9.347, 2.509, 19.379], [10.41, 5.281, 16.377], [2.891, 0.523, 19.706], [2.877, 7.454, 21.921], [6.058, 9.648, 15.975], [5.271, 5.701, 23.931], [2.184, 9.117, 20.178], [8.081, 5.704, 23.884], [9.692, 7.737, 18.608], [8.411, 0.62, 19.843], [0.346, 3.954, 22.119], [4.006, 2.443, 19.483], [0.348, 7.454, 22.118], [0.025, 9.203, 23.931], [9.377, 7.453, 23.511], [10.057, 0.026, 18.917], [3.338, 0.038, 14.872], [8.058, 7.449, 19.796], [2.267, 4.017, 14.474], [0.012, 5.818, 18.669], [4.125, 3.951, 23.509], [8.127, 0.453, 21.926], [7.428, 9.279, 20.343], [8.083, 2.205, 23.886], [8.128, 7.452, 21.926], [2.628, 3.868, 19.807], [1.896, 2.465, 16.471], [6.714, 2.204, 22.411], [8.605, 5.039, 17.981], [6.914, 2.152, 20.307], [4.685, 4.522, 16.043], [2.876, 0.454, 21.922], [5.598, 0.454, 22.119], [9.379, 0.452, 23.509], [0.348, 0.453, 22.115], [1.462, 5.705, 22.405], [2.83, 7.292, 19.525], [5.273, 2.202, 23.935], [6.714, 9.203, 22.408], [10.498, 9.249, 17.272], [5.6, 7.452, 22.118], [9.376, 3.953, 23.512], [8.082, 9.206, 23.883], [8.005, 4.014, 19.776], [2.874, 3.954, 21.924], [0.024, 5.704, 23.933], [2.327, 5.002, 16.432], [10.206, 0.539, 16.421], [1.122, 3.991, 18.41], [4.522, 0.17, 18.561], [2.112, 8.468, 13.927], [3.66, 5.237, 18.724], [6.489, 7.061, 15.837], [4.45, 2.371, 14.028], [5.548, 5.199, 13.598], [5.728, 5.844, 17.611], [10.282, 5.768, 11.726], [5.263, 0.363, 13.664], [7.99, 0.823, 16.093], [5.456, 5.126, 10.982], [3.677, 9.558, 16.876], [7.737, 4.41, 15.555], [7.614, 6.206, 12.237], [1.903, 0.197, 17.983], [8.269, 1.873, 12.003], [3.443, 5.278, 13.26], [8.564, 9.022, 16.344]]}, "structure_after_r2SCAN": {"cell_angstrom": [10.5, 10.5, 29.0], "elements": "O O O O O O O O O Si O O Si Si O Si Si Si O O O O O O O Si O O O O O Si O O O O O O O O O O Si Si Si O Si O O O Si O O O Si Si O O Si Si Si O Si O Si Si O O Si O Si Si O Hf O O O O O O O Hf Hf O O O Hf Hf O Hf O O O Hf Hf O Hf O O O Hf O O O O O O Hf O O O O Hf O O Hf O Hf Hf O O O O Hf O Hf O O O O O Hf O Hf Hf O Hf Hf O Hf O Hf O O Th O O O Gd O O O O Th O Gd Gd O Gd O O O Gd Gd O", "tags": "100100010010101110101101110110001101111000110010000000101110111110110000222121121221112121122211111112121211212221111122122112111222221221222122111111111111111111111", "positions_angstrom": [[3.006, 6.716, 14.736], [7.977, 2.748, 6.692], [0.426, 9.484, 7.274], [1.218, 9.021, 11.482], [2.584, 2.646, 5.564], [4.185, 0.449, 6.026], [9.515, 9.741, 5.088], [1.547, 5.834, 9.649], [2.039, 4.202, 7.591], [7.746, 1.691, 7.887], [10.173, 2.858, 11.27], [6.371, 1.012, 7.431], [2.851, 1.338, 9.234], [0.568, 9.525, 5.648], [1.738, 1.84, 12.71], [5.463, 5.616, 9.385], [1.306, 5.737, 11.247], [9.56, 9.828, 8.062], [9.26, 8.144, 11.676], [1.297, 8.131, 5.15], [8.58, 6.233, 9.861], [9.521, 2.852, 16.543], [8.597, 4.931, 5.45], [7.244, 1.591, 14.043], [7.268, 1.769, 9.512], [7.163, 8.436, 16.367], [0.085, 3.268, 6.062], [7.096, 7.918, 17.962], [5.929, 7.186, 9.36], [8.351, 9.051, 7.306], [9.152, 0.88, 7.892], [5.559, 10.349, 6.683], [5.981, 1.294, 11.66], [1.894, 4.285, 11.716], [2.138, 6.81, 7.326], [2.535, 10.47, 9.975], [9.819, 9.49, 9.594], [5.97, 9.836, 10.14], [1.697, 6.983, 17.893], [9.245, 4.48, 8.034], [2.243, 1.184, 7.717], [7.773, 6.522, 7.401], [8.931, 6.621, 11.382], [2.804, 9.263, 10.981], [9.147, 3.828, 6.526], [1.614, 5.299, 5.268], [1.241, 2.757, 11.457], [8.038, 7.598, 5.065], [1.598, 0.23, 5.315], [6.657, 4.666, 8.661], [1.607, 3.85, 6.072], [4.051, 5.562, 8.584], [10.165, 6.702, 6.43], [6.602, 9.758, 5.544], [5.848, 0.99, 10.102], [1.216, 6.734, 5.991], [2.051, 2.454, 10.052], [3.629, 9.467, 12.355], [5.187, 8.63, 9.362], [2.69, 1.112, 6.147], [6.548, 5.114, 12.261], [2.232, 6.768, 12.072], [10.121, 9.421, 11.192], [3.726, 8.289, 10.015], [9.126, 4.413, 16.374], [8.066, 5.465, 8.582], [4.493, 1.534, 9.348], [9.613, 0.144, 12.036], [8.619, 6.443, 6.029], [5.19, 9.317, 7.915], [2.451, 5.576, 8.339], [8.099, 9.102, 5.695], [5.745, 3.993, 21.953], [4.276, 7.493, 23.341], [2.98, 2.246, 23.716], [6.9, 5.894, 20.014], [5.422, 9.243, 23.766], [1.73, 5.763, 20.162], [1.693, 2.122, 20.055], [8.275, 3.994, 21.763], [1.525, 8.846, 15.914], [6.862, 5.743, 22.244], [1.611, 2.246, 22.241], [4.291, 7.758, 18.008], [9.443, 5.69, 20.093], [7.287, 3.738, 12.469], [1.612, 9.245, 22.238], [6.158, 3.428, 14.757], [0.173, 2.243, 23.767], [2.598, 2.026, 14.504], [7.429, 0.705, 18.065], [2.981, 9.248, 23.713], [2.979, 5.749, 23.714], [4.275, 0.493, 23.343], [0.488, 1.907, 17.736], [6.036, 2.13, 16.334], [5.832, 1.94, 18.319], [6.541, 3.844, 18.351], [9.447, 2.543, 19.217], [10.491, 5.337, 16.235], [3.005, 0.579, 19.576], [3.025, 7.495, 21.756], [6.178, 9.664, 15.796], [5.42, 5.742, 23.766], [2.321, 9.151, 20.01], [8.23, 5.746, 23.72], [9.798, 7.773, 18.48], [8.511, 0.662, 19.695], [0.495, 3.995, 21.954], [4.104, 2.492, 19.337], [0.496, 7.495, 21.953], [0.174, 9.245, 23.766], [9.526, 7.494, 23.346], [10.151, 0.069, 18.782], [3.365, 0.084, 14.765], [8.166, 7.492, 19.647], [2.336, 4.035, 14.352], [0.113, 5.863, 18.534], [4.274, 3.992, 23.344], [8.276, 0.494, 21.762], [7.557, 9.321, 20.192], [8.232, 2.246, 23.721], [8.277, 7.493, 21.762], [2.731, 3.913, 19.666], [1.994, 2.514, 16.364], [6.863, 2.245, 22.246], [8.709, 5.065, 17.85], [7.036, 2.184, 20.165], [4.754, 4.546, 15.962], [3.025, 0.495, 21.757], [5.747, 0.495, 21.954], [9.528, 0.493, 23.345], [0.497, 0.494, 21.95], [1.61, 5.746, 22.24], [2.95, 7.309, 19.385], [5.422, 2.244, 23.771], [6.863, 9.244, 22.243], [10.583, 9.298, 17.179], [5.749, 7.494, 21.953], [9.525, 3.994, 23.348], [8.231, 9.247, 23.719], [8.125, 4.045, 19.629], [3.023, 3.995, 21.759], [0.172, 5.745, 23.768], [2.416, 5.034, 16.311], [10.348, 0.578, 16.298], [1.222, 4.042, 18.28], [4.632, 0.209, 18.46], [2.137, 8.506, 13.865], [3.771, 5.269, 18.594], [6.654, 7.065, 15.706], [4.5, 2.407, 13.946], [5.637, 5.194, 13.577], [5.859, 5.863, 17.49], [10.271, 5.798, 11.728], [5.328, 0.344, 13.621], [8.114, 0.879, 15.967], [5.436, 5.189, 10.983], [3.747, 9.582, 16.782], [7.797, 4.41, 15.453], [7.587, 6.338, 12.207], [2.01, 0.271, 17.876], [8.308, 1.902, 11.919], [3.528, 5.294, 13.126], [8.694, 9.059, 16.207]]}, "run_times": ["melt and quench of 2 cells with the learned potential PET-MAD, 64 runs (165 atoms): 2,091 to 6,829 s each on 4 vCPUs (AMD EPYC, Intel Xeon).", "r²SCAN relaxation in VASP, 128 runs (165 atoms): 1,042 to 4,880 s each on 16 vCPUs (AMD EPYC, Intel Xeon).", "HSE06 single point in VASP, 4 runs (165 atoms): 1,781 to 2,546 s each on 16 vCPUs (AMD EPYC)."]}